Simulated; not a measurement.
{"formula": "Ba12FeSi3S20", "space_group": "Pm", "property": "Bader charges", "method": {"name": "r²SCAN+rVV10, with Bader's analysis of the density", "program": "our DFT code", "known_error": "In our tests on over 100 crystals, our DFT code's and VASP's mean charges of an element differed by 0.01 e in the median, and by about 0.3 e at most, in perchlorates, where our DFT code's match a calculation with all the electrons."}, "notes": ["Sites are numbered by element in the order of the structure's list, and are given only where an element's atoms differ by 0.05 e or more.", "A Bader charge is not an oxidation state: in a salt it's usually smaller, and in an alloy it also counts how the atoms share the space.", "Our own script averages the atoms' charges, and gives any maximum of the density on a bond between two like atoms of a non-metal or metalloid to those atoms.", "The remaining notes are on the crystal's structure and ground state.", "Without a U, the gap in r²SCAN+rVV10 of a compound with moments on an open d shell can be several times too narrow.", "r²SCAN+rVV10 can choose the wrong magnetic order, or give one to a crystal that really has none."], "structure": {"cell": {"a": 8.536, "b": 9.531, "c": 11.88, "beta": 91.11}, "sites": [["Ba", "1a", 0, 0, 0], ["Ba", "1a", 0.2923, 0, 0.4903], ["Ba", "1b", 0.4936, 0.5, 0.4511], ["Ba", "1b", 0.7765, 0.5, 0.9513], ["Ba", "2c", 0.3134, 0.273, 0.792], ["Ba", "2c", 0.4733, 0.2294, 0.1582], ["Ba", "2c", 0.8011, 0.2374, 0.6514], ["Ba", "2c", 0.9656, 0.2696, 0.2947], ["Fe", "1a", 0.7049, 0, 0.3831], ["Si", "1a", 0.5808, 0, 0.8753], ["Si", "1b", 0.0811, 0.5, 0.5718], ["Si", "1b", 0.1962, 0.5, 0.0706], ["S", "1a", 0.0641, 0, 0.7252], ["S", "1a", 0.2095, 0, 0.2382], ["S", "1a", 0.3691, 0, 0.9643], ["S", "1a", 0.5362, 0, 0.6989], ["S", "1a", 0.7581, 0, 0.2007], ["S", "1a", 0.9223, 0, 0.4865], ["S", "1b", 0.0383, 0.5, 0.748], ["S", "1b", 0.2398, 0.5, 0.2472], ["S", "1b", 0.406, 0.5, 0.9804], ["S", "1b", 0.5672, 0.5, 0.71], ["S", "1b", 0.7101, 0.5, 0.2058], ["S", "1b", 0.8693, 0.5, 0.4785], ["S", "2c", 0.0756, 0.3143, 0.0275], ["S", "2c", 0.2007, 0.3142, 0.5308], ["S", "2c", 0.5799, 0.1952, 0.4217], ["S", "2c", 0.7019, 0.1852, 0.918]], "relaxed_in": "r²SCAN+rVV10", "starting_structure": "a calculated one from the Materials Project"}, "values": {"mean_charges_e": {"Ba": 1.5, "Fe": 1.12, "Si": 2.73, "S": -1.36}, "charges_of_unlike_sites_e": {"S1": -1.15, "S2": -1.41, "S3": -1.44, "S4": -1.45, "S5": -1.17, "S6": -0.98, "S7": -1.45, "S8": -1.45, "S9": -1.45, "S10": -1.42, "S11": -1.41, "S12": -1.44, "S13": -1.45, "S14": -1.44, "S15": -1.17, "S16": -1.45}, "mean_basin_volumes_Å3": {"Ba": 26.3, "Fe": 11.0, "Si": 5.2, "S": 31.2}}, "ground_state": {"method": "r²SCAN+rVV10", "program": "our DFT code", "energy_above_hull_meV_per_atom": 4, "magnetic_order": "antiferromagnetic"}, "run_times": {"this_property": ["Our DFT code, r²SCAN+rVV10 single point with Bader charges (72 atoms, 24 k-points, spin-polarised): 7.3 min on 16 vCPUs (AMD EPYC)."]}}